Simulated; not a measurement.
{"property": "adsorption energy", "adsorbate": "WCl6", "adsorbate_name": "tungsten hexachloride", "adsorbate_formula": "Cl6W", "surface": "TiN(111), with a full layer of NH in the places of the next N", "series": ["Adsorption of compounds of W on TiN(111), with a full layer of NH in the places of the next N, changing the ligands"], "definition": "The energy of the slab with one adsorbate, less those of the relaxed clean slab and the free adsorbate, so that a negative one means binding. It has no zero-point, thermal or spin–orbit term.", "method": "Plane-wave PAW DFT, with a dipole correction and Gaussian smearing of 0.2 eV, extrapolated to none. r²SCAN+rVV10 relaxed the slabs at a cutoff of 570 eV with a shifted 2×2 mesh, and their energies are single points with a shifted 3×3 mesh. rev-vdW-DF2 and vdW-DF2 each relaxed the lowest structure and its references again, with no search of its own (so a looser form may be lower in it) and with the slab scaled to its own lattice, at 510 eV (570 for vdW-DF2). The free adsorbate is in a box, at Γ with 0.01 eV of smearing. The DFT code's cutoffs are the middle of a smooth edge, and its single points have its search for lower electronic states. Its runs with the adsorbate are spin-polarised, with a free moment.", "slab": "The slab was cut from the bulk crystal, with 7 atomic layers, of which 4 are Ti. The lowest 3 are held at the bulk's places. A held layer of O covers its back. Its cell has 48 Ti, 48 N, 12 H and 12 O, and one adsorbate on one side, which is 1.08 per nm².", "search": "The learned potential PET-MAD with D3 and another learned potential proposed poses from 240 starts and 48 further moves. DFT took a few steps in 10 trials, and went on to relax 5. The search was for the whole molecule, and didn't look for its reactions, whose products may lie much lower. Starts were put in contact, so a barrier may lie between the gas and a structure here.", "known_errors": "This sort of face wasn't checked against measurements. On others r²SCAN+rVV10 mostly bound small adsorbates too strongly, with mean errors of 23% for atoms, radicals and CO on bare metals, 31% for other molecules there and 41% on bare conducting compounds. Against the RPA on its own structures, on Cu, Ru, Mo and TiN, r²SCAN+rVV10 bound molecules more strongly by 0.42 eV on average (44%, in 38 cases), and atoms and radicals by 0.45 eV (12%, in 17). rev-vdW-DF2 did so by 21% and 13%. In 70 random cases, two searches that were at least as thorough as this one differed by over 0.05 eV in five (by up to 1.2 eV, or about 50%), and in a sixth only one of them found a minimum with the molecule whole. So a lower structure is missed in a few per cent or more. In 25 cases, 1.3 to 2 times the area moved the energy by 0.02 eV on average (1%), and 0.19 at most. On ten metallic faces two more held layers moved CO's and O's energies by 0.06 eV on average (2%), and by 0.13 at most.", "notes": ["The full, ordered layer is an idealised ending."], "adsorption_energy_eV": {"r²SCAN+rVV10": -2.17, "rev-vdW-DF2": -1.76, "vdW-DF2": -1.85}, "agreement": "The 3 functionals agree on the sign. They span 0.41 eV, or 19% of r²SCAN+rVV10's value.", "log10_of_the_desorption_rate_per_s": {"about": "Only an estimate, which takes the binding energy for the barrier. Its prefactor of 1e16 per second is assumed, and could be off by two or three powers of ten. Each 0.1 eV of error in the energy is about another, and r²SCAN+rVV10 mostly binds too strongly, so the true rate is probably higher, and may lie outside the range. A reaction may come first.", "150 °C": {"r²SCAN+rVV10": -10, "range_over_the_functionals": [-10, -5]}, "300 °C": {"r²SCAN+rVV10": -3, "range_over_the_functionals": [-3, 1]}}, "in_r²SCAN+rVV10": {"geometry": {"about": "A bond here is a distance within 0.4 Å of the sum of two covalent radii, or 0.3 Å with H.", "binding": "No atom of it is within bonding distance of the surface. It accepts 6 hydrogen bonds.", "hydrogen_bonds_ang": [{"surface N–H···Cl": 2.42}, {"surface N–H···Cl": 2.43}, {"surface N–H···Cl": 2.46}, {"surface N–H···Cl": 2.47}, {"surface N–H···Cl": 2.48}, {"surface N–H···Cl": 2.48}], "height_of_its_lowest_Cl_over_the_outermost_N_ang": 2.94, "its_most_changed_bonds_free_and_adsorbed_ang": {"W–Cl": [[2.291, 2.42], [2.291, 2.403], [2.291, 2.403], [2.291, 2.268]]}, "largest_move_in_the_slab_but_for_H_ang": {"N": 0.03}, "shortest_distance_to_its_periodic_images_ang": 7.0}, "parts_of_the_energy_eV": {"straining_the_slab": 0.13, "straining_the_adsorbate": 0.31, "joining_the_two_in_those_shapes": -2.61}, "rVV10's_term_within_the_whole_eV": -0.42, "bader_charges_e": {"net_on_the_adsorbate's_atoms": -0.86, "at_its_closest_bonds_before_and_after": {"surface H (which had bonds to 1 N)": [0.35, 0.42], "adsorbate Cl (which had bonds to 1 W)": [-0.42, -0.62]}}, "dipole_of_the_free_adsorbate_debye": 0.0, "work_function_clean_and_covered_eV": [2.49, 5.75], "moments_muB": {"free_adsorbate": 0.0, "clean_slab": 0.0, "slab_with_the_adsorbate": 1.0, "of_which_on_the_adsorbate_by_hirshfeld": 0.99}, "other_relaxed_structures": [{"binding": "No atom of it is within bonding distance of the surface. It accepts 6 hydrogen bonds.", "spin": "Unlike the main structure, this one was calculated without spin, and wasn't tested for a magnetic state.", "energy_from_the_same_zero_eV": -1.92}, {"binding": "No atom of it is within bonding distance of the surface. It accepts 6 hydrogen bonds.", "spin": "Unlike the main structure, this one was calculated without spin, and wasn't tested for a magnetic state.", "energy_from_the_same_zero_eV": -1.89}, {"binding": "3 of its Cl are each bonded to 1 Ti of the surface. It accepts 3 hydrogen bonds. Within the slab 3 Ti–N bonds opened.", "closest_bonds": ["adsorbate Cl (which had bonds to 1 W) to surface Ti (which had 6 N among its neighbours), 2.65 Å", "adsorbate Cl (which had bonds to 1 W) to surface Ti (which had 6 N among its neighbours), 2.65 Å"], "spin": "Unlike the main structure, this one was calculated without spin, and wasn't tested for a magnetic state.", "energy_from_the_same_zero_eV": -1.22}], "structure": {"about": "In Å, from the slab's nearest atom, with z along the outward normal.", "cell_ang": [[10.347, 0.0, 0.0], [-5.174, 8.961, 0.0], [0.0, 0.0, 31.0]], "adsorbate": ["W -2.40 1.40 3.39", "Cl -1.49 3.08 1.93", "Cl -3.41 -0.27 4.55", "Cl -4.32 1.46 1.93", "Cl -3.33 3.02 4.71", "Cl -1.44 -0.27 1.93", "Cl -0.46 1.43 4.55"], "nearest_atoms_of_the_slab": ["H 0.00 0.00 0.00", "H -2.42 -1.40 0.00", "H 0.01 2.92 0.00", "H -4.95 0.05 0.00", "H -4.95 2.88 0.00", "H -2.43 4.34 0.00", "H -2.45 1.45 -0.01", "N 0.14 -0.02 -1.01", "N -2.46 -1.51 -1.01", "N 0.14 2.96 -1.01", "N -5.03 -0.03 -1.01", "N -5.03 2.96 -1.01", "N -2.46 4.45 -1.01", "N -2.45 1.47 -1.03", "H 0.12 -3.00 0.02", "H 0.13 5.94 0.02", "H -7.62 1.46 0.02"]}}, "as_the_other_functionals_relaxed_it": {"rev-vdW-DF2": {"lattice_longer_by_percent": 0.1, "distance_from_its_Cl_to_H_ang": 2.75}, "vdW-DF2": {"lattice_longer_by_percent": 2.5, "distance_from_its_Cl_to_H_ang": 2.85}}, "orbital_levels_from_the_vacuum_eV": {"about": "An empty level within 1.2 eV of the vacuum is left out.", "r²SCAN+rVV10": {"free_adsorbate": {"highest_filled": -8.13, "lowest_empty": -5.73}}}, "runs_below": "They are those on the slab with its adsorbate, and any that ran out of memory. The references' had like inputs, and are left out with their warnings. The first steps were stopped after six on purpose, which the DFT code can call a failure.", "run_times": ["relaxations with a learned potential, and not DFT (127 atoms): 26 s on one shared H100.", "search for poses with the learned potential PET-MAD-S 1.6.0 and D3 (127 atoms): 1,612 s on 16 vCPUs (Intel Xeon).", "r²SCAN+rVV10 first steps from several poses in the DFT code, 3 runs (127 atoms): 1,020 to 2,541 s each on 8 vCPUs (AMD EPYC, Intel Xeon).", "r²SCAN+rVV10 relaxation, 3 runs (127 atoms): 100 to 2,737 s each on 8 vCPUs (Intel Xeon).", "r²SCAN+rVV10 single point (127 atoms): 4,250 s on 16 vCPUs (AMD EPYC).", "run in the DFT code that needed more memory: 1,089 s on 16 vCPUs (AMD EPYC).", "r²SCAN+rVV10 single point (127 atoms): 730 s on 32 vCPUs (Intel Xeon).", "r²SCAN+rVV10 single point, 4 runs (127 atoms): 891 to 1,394 s each on 8 vCPUs (Intel Xeon).", "run in the DFT code that needed more memory, 2 runs: 288 to 398 s each on 8 vCPUs (AMD EPYC, Intel Xeon).", "rev-vdW-DF2 relaxation (127 atoms): 626 s on 8 vCPUs (Intel Xeon).", "rev-vdW-DF2 single point (127 atoms): 546 s on 16 vCPUs (Intel Xeon).", "vdW-DF2 relaxation (127 atoms): 317 s on 16 vCPUs (Intel Xeon).", "vdW-DF2 single point (127 atoms): 528 s on 16 vCPUs (AMD EPYC)."]}